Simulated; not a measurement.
{"formula": "MnRh3Zn2", "space_group": "Cmmm", "property": "magnetic ground state among collinear orders", "method": {"name": "r²SCAN", "program": "dft", "known_error": "On metals of V to Ni other than oxides and halides in our tests, it told rightly whether a magnet has a net moment or is an antiferromagnet in 82 of 96, made strong magnets' net moments 14% too large on average, and gave moments to 13 of 22 that have no magnetic order. Its competing phases and elements may have used any of our builds. Put on one zero, their energies agreed within 0.13 meV per atom in nine of ten, but about one magnetic run in fifty ended in another state."}, "notes": ["The moments are spins alone, and a site's is that within a sphere whose radius is about 0.4 of its atom's shortest bond.", "A label such as Rh2 counts that element's sites, in the structure's order.", "Plain r²SCAN's moments in the antiferromagnetic metals that we tested were about right where the measured ones are large, but 1 to 2 μB too high where those are about 2 μB or less. Plain r²SCAN also gives moments, small or large, to many metals that have no magnetic order."], "caution": "Some of these results are doubtful; see the notes after them.", "structure": {"cell": {"a": 4.253, "b": 12.746, "c": 5.949}, "sites": [["Mn", "4i", 0, 0.1659, 0], ["Rh", "4k", 0, 0, 0.2505], ["Rh", "8n", 0, 0.3329, 0.2511], ["Zn", "2b", 0.5, 0, 0], ["Zn", "2c", 0.5, 0, 0.5], ["Zn", "4j", 0, 0.1667, 0.5]], "relaxed_in": "r²SCAN", "starting_structure": "a calculated one from the Alexandria database"}, "values": {"magnetic_order": "antiferromagnetic", "kind_of_order_is_decided_in_this_method": true, "net_moment_μB_per_formula_unit": 0.0, "site_moments_μB": {"Mn": [3.69, -3.69], "Rh2": [0.21, -0.21]}, "list_of_orders": [{"order": "the ground state's order (spins opposed in none of the Mn–Mn pairs at 3.02 Å, all at 4.21 Å, none at 4.24 Å and all at 5.98 Å)", "energy_meV_per_magnetic_atom": -122}, {"order": "spins opposed in half of the Mn–Mn pairs at 3.02 Å, none at 4.21 Å, all at 4.24 Å and all at 5.98 Å", "energy_meV_per_magnetic_atom": -102}, {"order": "spins opposed in all of the Mn–Mn pairs at 3.02 Å, all at 4.21 Å, none at 4.24 Å and all at 5.98 Å", "energy_meV_per_magnetic_atom": -100}, {"order": "spins opposed in all of the Mn–Mn pairs at 3.02 Å, none at 4.21 Å, none at 4.24 Å and half at 5.98 Å", "energy_meV_per_magnetic_atom": -92}, {"order": "parallel spins", "energy_meV_per_magnetic_atom": 0}]}, "ground_state": {"method": "r²SCAN", "program": "dft", "energy_above_hull_meV_per_atom": 0}, "notes_on_the_results": {"notes": ["By their coarse meshes of k-points, the list's energies can be several meV off.", "Spins are parallel out to 3.02 Å, and opposed in all of the Mn–Mn pairs at 4.23 Å and in none at 4.25 Å.", "This is the lowest state found from 12 collinear starts. The list's distances and energies, per Mn, are from rougher runs with fewer k-points, on the structure relaxed from parallel spins. With the two compared states relaxed and with the full k-points, this state lies 121 meV per Mn below parallel spins. The list leaves out further states, from −70 up."]}}